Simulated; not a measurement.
{"formula": "WTe2", "space_group": "Pmn2_1", "property": "relaxed structure and ground state", "method": {"name": "LAK", "program": "VASP 6.6.1", "in_general": "The crystal is relaxed with density functional theory in VASP, a plane-wave PAW code, using LAK, a meta-GGA functional, with spin. DFT starts from a learned potential's guess (PET-MAD or PET-OMat) where that lies near the starting structure, and from the starting structure too where the guess goes far. A few collinear magnetic orders are tried wherever a moment survives, and the relaxation keeps the starting symmetry unless such an order lowers it. All this is at 0 K, for perfectly ordered crystals, without zero-point energy, spin–orbit coupling, a Hubbard U or long-range dispersion forces. VASP gives the energies, forces and stresses, and our own optimiser moves the atoms and the cell, with the stress corrected for the finite cutoff."}, "structure": {"cell": {"a": 3.547, "b": 6.376, "c": 15.371}, "sites": [["W", "2a", 0, 0.055, 0], ["W", "2a", 0, 0.5911, 0.4864], ["Te", "2a", 0, 0.1945, 0.3973], ["Te", "2a", 0, 0.3128, 0.8572], ["Te", "2a", 0, 0.6584, 0.0891], ["Te", "2a", 0, 0.8486, 0.6292]], "relaxed_in": "LAK", "starting_structure": "a calculated one from the Materials Project", "before_relaxation": {"space_group": "Pmn2_1", "cell": {"a": 3.519, "b": 6.302, "c": 15.006}, "sites": [["W", "2a", 0, 0.044, 0], ["W", "2a", 0, 0.6004, 0.4856], ["Te", "2a", 0, 0.2042, 0.3955], ["Te", "2a", 0, 0.3027, 0.8545], ["Te", "2a", 0, 0.648, 0.0901], ["Te", "2a", 0, 0.8577, 0.6312]]}}, "values": {"volume_Å3_per_atom": 28.97, "density_g_per_cm3": 8.39, "formation_energy_eV_per_atom": -0.027, "band_gap_eV": 0.0, "magnetic_order": "none"}, "notes_on_the_results": {"notes": ["Relaxed WTe₂: space group Pmn2_1, 12 atoms in the primitive cell, 28.97 Å³ per atom, 8.39 g/cm³", "Neighbours: W1 has 6 Te at 2.73 to 2.88 Å and 2 W at 2.88 Å [WTe₆ octahedron, angles 77 to 117°]. W2 has 6 Te at 2.73 to 2.88 Å and 2 W at 2.88 Å [WTe₆ octahedron, angles 77 to 117°]. Te1 has 3 W (2 at 2.86 and 1 at 2.88 Å). Te2 has 3 W (2 at 2.73 and 1 at 2.74 Å). Te3 has 3 W (2 at 2.86 and 1 at 2.88 Å). Te4 has 3 W (2 at 2.73 and 1 at 2.74 Å).", "The strongest bonds, judged by their lengths, form layers, and the shortest contact between those is Te–Te at 4.49 Å.", "Formation energy: −0.027 eV per atom, from bcc W (space group Im-3m) and trigonal Te (space group P3_121).", "Magnetism: no moments. No lower state came from starting with parallel spins.", "Band gap (LAK): none, as the valence and conduction bands overlap, by at least 0.14 eV. The density of states at the Fermi level, averaged over about 0.1 eV, is 0.10 per eV per atom."]}, "run_times": {"this_calculation": ["VASP, LAK single point, 3 runs (12 atoms, light settings): from 4.3 min (80 k-points) to 61 min (80 k-points, spin-polarised) on 4 vCPUs, summing to 76 min.", "The learned potential PET-OMat, finite-difference Hessian to precondition DFT's relaxation, 3 runs (12 atoms): 8 to 11 s each on 4 vCPUs (AMD EPYC), summing to 29 s.", "VASP, LAK relaxation, 3 runs (12 atoms): from 6.1 min (30 k-points, 5 steps) to 12 min (56 k-points, 10 steps) on 16 vCPUs, summing to 26 min.", "VASP, LAK single point with band energies (12 atoms, 140 k-points, bands at 351 k-points): 31 min on 16 vCPUs (AMD EPYC).", "Together these used 20 vCPU-hours."]}}